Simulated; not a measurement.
{"formula": "Ti2Te3Se", "space_group": "Pm", "property": "plasma frequency and Fermi velocity", "method": {"name": "r²SCAN+rVV10", "program": "The DFT code and BoltzTraP2 26.3.1", "known_error": "In our tests on 28 metals, its plasma frequencies missed the measured ones by 13% in the median and were mostly too high, most of all in the magnets Fe and FeSn, at 1.7 and 2.6 times the measured."}, "notes": ["BoltzTraP2 interpolated the bands from 2574 irreducible k-points. The sums over the Fermi surface are at 300 K, without spin–orbit coupling. The plasma frequency is Drude's, unscreened. All electrons are taken to have one mean free path λ, which isn't calculated. Correlations that make electrons heavier are left out."], "structure": {"cell": {"a": 6.444, "b": 3.71, "c": 6.584, "beta": 90.28}, "sites": [["Ti", "1a", 0, 0, 0], ["Ti", "1b", 0.4832, 0.5, 0.9938], ["Te", "1a", 0.3224, 0, 0.7235], ["Te", "1a", 0.6597, 0, 0.2505], ["Te", "1b", 0.8233, 0.5, 0.7342], ["Se", "1b", 0.1592, 0.5, 0.2133]], "relaxed_in": "r²SCAN+rVV10", "starting_structure": "a calculated one from the Open Quantum Materials Database"}, "values": {"plasma_frequency_eV": 1.94, "rms_fermi_velocity_1e5_m_per_s": 3.32, "resistivity_times_mean_free_path_1e-16_ohm_m2": 47.2, "lowest_plasma_frequency_eV": 0.8, "highest_plasma_frequency_eV": 2.34, "resistivity_times_mean_free_path_along_best_axis_1e-16_ohm_m2": 32.2, "resistivity_times_mean_free_path_along_worst_axis_1e-16_ohm_m2": 186}, "ground_state": {"method": "r²SCAN+rVV10", "program": "dft", "energy_above_hull_meV_per_atom": 6, "magnetic_order": "none"}, "notes_on_the_results": {"notes": ["The plasma frequency is 2.34 eV at 2° from a, 2.26 along b and 0.80 at 2° from the normal to the ab plane, with a root mean square of 1.94. On their own k-mesh, these sums have 0.34 states per eV and atom at the Fermi level.", "The resistivity times λ is 32.2 × 10⁻¹⁶ Ω m² at 2° from a, 36.9 along b and 186 at 2° from the normal to the ab plane, with a harmonic mean of 47.2."]}, "run_times": {"this_property": ["r²SCAN+rVV10 single point with band energies, 8 runs (6 atoms, 270 k-points): from 13 s (bands at 320 k-points) to 28 s (bands at 1,287 k-points) on 16 vCPUs (AMD EPYC), summing to 2.4 min.", "BoltzTraP2, band interpolation and Boltzmann transport, 4 runs (6 atoms, 5 bands): from 4 s (130 irreducible k-points) to 35 s (2,574 irreducible k-points) on 4 vCPUs (Intel Xeon), summing to 49 s.", "Together these used 42 vCPU-minutes."]}}